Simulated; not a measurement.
{"formula": "C8H12CuN6O6S2", "space_group": "P2_1/c", "property": "orbital make-up of the electronic states", "method": {"name": "r²SCAN+rVV10, with Löwdin's projections of the states", "program": "our DFT code", "known_error": "In our tests on 61 crystals, our DFT code and VASP agreed within 0.05 eV on a centre and 1 point on a share nine times in ten, but another choice of orbitals often changes a share by 10 to 60% of itself, and typically moves a centre by 0.1 eV, or by 0.3 for an early metal's d and 0.7 for a metal's p."}, "notes": ["Our DFT code projects the states on free atoms' orbitals, made orthogonal by Löwdin's method, and our own script averages over energy, so counts and shares are approximate.", "A shell's centre is the mean energy of the middle 80% of its filled states, over all its element's atoms, and its marks are the means around their 10% and 90% points. Its count includes its share of the bonds, so a formally empty shell has one too.", "What a shell has below the lowest energy that is counted, as in the 2s bands of N, O and F, is left out, so its count can be short.", "Energies are from the valence-band top, and states are counted down to −12 eV. A shell may have gaps between its marks, so its centre is a mean and needn't be a level. Weight in a distant band can pull a mark far out, and the centre too.", "The shares of the highest filled and the lowest empty state are means over any states that are degenerate with them. Those within 0.3 eV can differ, since a flatter band nearby can outweigh that state.", "The rest of the states lies in shells that aren't named, such as most elements' outer s, or in no orbital, as between the atoms. Most metals' empty p shells aren't projected on, so their neighbours' counts and shares take in part of that weight.", "The remaining notes are on the crystal's structure and ground state.", "Without a U, the gap in r²SCAN+rVV10 of a compound with moments on an open d shell can be several times too narrow.", "r²SCAN+rVV10 can choose the wrong magnetic order, or give one to a crystal that really has none."], "caution": "The crystal's structure or ground state is in some doubt; see the notes after the results.", "values": {"filled_shells": {"Cu 3d": {"electrons_per_atom": 9.3, "centre_eV": -2.29, "lower_mark_eV": -4.4, "upper_mark_eV": -1.0}, "C 2p": {"electrons_per_atom": 2.7, "centre_eV": -5.05, "lower_mark_eV": -8.1, "upper_mark_eV": -2.2}, "O 2p": {"electrons_per_atom": 4.5, "centre_eV": -3.72, "lower_mark_eV": -8.8, "upper_mark_eV": -1.0}, "N 2p": {"electrons_per_atom": 2.8, "centre_eV": -5.52, "lower_mark_eV": -9.8, "upper_mark_eV": -1.5}, "H 1s": {"electrons_per_atom": 0.6, "centre_eV": -4.91, "lower_mark_eV": -7.9, "upper_mark_eV": -3.1}, "S 3p": {"electrons_per_atom": 3.8, "centre_eV": -3.77, "lower_mark_eV": -8.4, "upper_mark_eV": -1.8}}, "shares_within_0.3_eV_of_the_valence_band_top_percent": {"O 2p": 48, "Cu 3d": 28, "N 2p": 13, "S 3p": 2, "C 2p": 1, "the rest": 7}, "shares_within_0.3_eV_of_the_conduction_band_bottom_percent": {"Cu 3d": 57, "O 2p": 21, "N 2p": 10, "S 3p": 2, "C 2p": 1, "the rest": 8}, "shares_of_the_highest_filled_state_percent": {"O 2p": 46, "Cu 3d": 28, "N 2p": 14, "S 3p": 3, "C 2p": 2, "the rest": 8}, "shares_of_the_lowest_empty_state_percent": {"Cu 3d": 57, "O 2p": 21, "N 2p": 10, "S 3p": 2, "C 2p": 1, "the rest": 8}, "other_spins_edge_below_the_valence_band_top_eV": 0.38, "other_spins_edge_above_the_conduction_band_bottom_eV": 1.68, "top_and_bottom_have_opposite_spins": true}, "structure": {"cell": {"a": 6.512, "b": 15.199, "c": 8.079, "beta": 113.31}, "sites": [["Cu", "2a", 0, 0, 0], ["C", "4e", 0.0882, 0.1126, 0.7407], ["C", "4e", 0.2104, 0.7166, 0.8122], ["C", "4e", 0.2766, 0.0564, 0.748], ["C", "4e", 0.379, 0.7121, 0.3685], ["O", "4e", 0.0812, 0.0899, 0.2918], ["O", "4e", 0.2971, 0.0453, 0.1608], ["O", "4e", 0.441, 0.1103, 0.4204], ["N", "4e", 0.035, 0.598, 0.667], ["N", "4e", 0.2045, 0.656, 0.6966], ["N", "4e", 0.2739, 0.0831, 0.2964], ["H", "4e", 0.2252, 0.0133, 0.6301], ["H", "4e", 0.2991, 0.6477, 0.3366], ["H", "4e", 0.3312, 0.0153, 0.8681], ["H", "4e", 0.418, 0.095, 0.7488], ["H", "4e", 0.4772, 0.7148, 0.5134], ["H", "4e", 0.4892, 0.7199, 0.2974], ["S", "4e", 0.0016, 0.7041, 0.8926]], "relaxed_in": "r²SCAN+rVV10", "starting_structure": "a measured one from the Crystallography Open Database"}, "ground_state": {"method": "r²SCAN+rVV10", "program": "our DFT code", "energy_above_hull_meV_per_atom": 465, "magnetic_order": "ferromagnetic", "kind_of_order_is_decided_in_this_method": false}, "notes_on_the_results": {"notes": ["The remaining notes are on the crystal's structure and ground state.", "The magnetic order is undecided, since the lowest states are too close to rank with confidence."]}, "run_times": {"this_property": ["Our DFT code, r²SCAN+rVV10 single point with density of states (70 atoms, 60 k-points, 320-point k-mesh for the density of states, spin-polarised): 8.3 min on 16 vCPUs (Intel Xeon)."]}}